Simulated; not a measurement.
{"formula": "SmOs2B2", "space_group": "Fddd", "property": "electric field gradients and quadrupole couplings", "method": {"name": "r²SCAN", "program": "our DFT code", "known_error": "These runs use's own PAW data, which differ from the ground state's."}, "notes": ["The gradients are for atoms at rest. Vzz is the tensor's principal value of largest size. A coupling is the size of eQVzz/h, for the isotope's tabulated quadrupole moment Q (Stone, IAEA, INDC(NDS)-0833, 2021).", "Spin–orbit coupling is left out, which can move the gradients at and beside Os. In our tests it moved some heavy elements' by next to nothing, and Bi's in Bi₂Se₃ by over half.", "We haven't compared a gradient at Os with measurement, so the known error doesn't cover it.", "In our tests on five metals of lanthanides with 4f in the core, each relaxed in both codes, our DFT code's and VASP's gradients at atoms other than the lanthanide and Pt differed by up to a quarter, and small ones and their asymmetries by more.", "Any hyperfine field from the 4f moments of Sm is left out.", "The remaining notes are on the crystal's structure and ground state.", "Sm is calculated as trivalent, with its 4f electrons held in the core, so their moment and levels are left out. Its PAW file is pslibrary's, regenerated with an added f projector that was set by agreement with VASP.", "The ground state's values with spin–orbit coupling are our DFT code's without it, plus the changes that VASP finds in r²SCAN, since our DFT code can't add it with our PAW files that hold 4f electrons in the core."], "caution": "Some of these results are doubtful; see the notes after them.", "structure": {"origin_choice": 2, "cell": {"a": 6.643, "b": 9.031, "c": 9.901}, "sites": [["Sm", "8a", 0.125, 0.125, 0.125], ["Os", "16g", 0.125, 0.125, 0.4874], ["B", "16f", 0.125, 0.4374, 0.125]], "relaxed_in": "r²SCAN", "starting_structure": "a calculated one from the Materials Project"}, "values": {"sites": {"Sm": {"Vzz_1e21_V_per_m2": null}, "Os": {"Vzz_1e21_V_per_m2": 32.6, "asymmetry": 0.6, "Vzz_axis": "at 63° to its shortest bond (to B)", "isotope": "189Os", "quadrupole_coupling_size_MHz": 678, "highest_NQR_line_MHz": 359}, "B": {"Vzz_1e21_V_per_m2": -1.29, "asymmetry": 0.63, "isotope": "11B", "quadrupole_coupling_size_MHz": 1.27, "highest_NQR_line_MHz": 0.674}}}, "ground_state": {"method": "r²SCAN", "program": "our DFT code", "energy_above_hull_meV_per_atom": 0, "magnetic_order_without_4f_moments": "none"}, "notes_on_the_results": {"notes": ["In 10²¹ V/m², Vzz comes out as −10.9 (asymmetry 0.68) at Sm. That isn't given as a value, since the 4f electrons are frozen as a round shell, which leaves out their own gradient.", "By Löwdin's projections in our DFT code, Os's d orbitals hold 6.93 electrons, and dxy + dx²−y² − (dxz + dyz)/2 − dz² is −0.20, with z along the axis of Vzz. These counts move charge from anions to cations, so they compare only between sites with like neighbours, and to about 0.03 electron. A positive imbalance makes Vzz more positive, but uneven p orbitals, which aren't counted, often outweigh it.", "At B, a coarser mesh of k-points may change the gradient by up to a quarter, or by 0.04 × 10²¹ V/m² where it is small."]}, "run_times": {"this_property": ["Our DFT code, r²SCAN single point with electric field gradients (10 atoms, 2,592 k-points): 67 s on 4 vCPUs (Intel Xeon).", "Our DFT code, r²SCAN single point with electric field gradients on a coarser k-mesh as a check (10 atoms, 1,372 k-points): 41 s on 4 vCPUs (Intel Xeon).", "Our DFT code, r²SCAN single point (10 atoms, 576 k-points): 24 s on 4 vCPUs (AMD EPYC).", "Together these used 8.8 vCPU-minutes."]}}